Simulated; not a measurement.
{"formula": "GaZrSe", "space_group": "P4/nmm", "property": "band gap", "method": {"name": "HSE06, without phonons or spin–orbit coupling", "program": "dft", "known_error": "In our tests HSE06 closed several narrow gaps, of up to 0.3 eV, and an optical one of 0.75 eV. A zero can also be false where the real crystal has a lower symmetry."}, "notes": ["The calculation keeps the crystal's symmetry, so it could miss a gap that needs orbitals or charges to order, or atoms to pair."], "structure": {"origin_choice": 2, "cell": {"a": 3.683, "c": 8.579}, "sites": [["Ga", "2a", 0.75, 0.25, 0], ["Zr", "2c", 0.25, 0.25, 0.2717], ["Se", "2c", 0.25, 0.25, 0.6208]], "relaxed_in": "r²SCAN", "starting_structure": "a calculated one from the Alexandria database"}, "values": {"band_gap_eV": 0.0}, "ground_state": {"method": "r²SCAN", "program": "dft", "energy_above_hull_meV_per_atom": 33, "band_gap_eV": 0.0, "magnetic_order": "none"}, "run_times": {"this_property": ["HSE06 single point with band energies (6 atoms, 128 k-points, bands at 4 k-points): 27 s on 16 vCPUs (AMD EPYC)."]}}